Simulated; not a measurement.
{"formula": "Zr2PS2", "space_group": "R-3m", "property": "surface energy and work function", "of": {"face": "(0 0 0 1)", "termination": "S, with Zr at 1.44 Å beneath it as cut"}, "method": {"name": "r²SCAN+rVV10 on a slab", "program": "dft", "known_error": "In our r²SCAN tests, work functions were 0.2 eV too low on average and up to 0.7 (37 faces of 16 crystals), and five elements' mean surface energies within 21% of measurement; compounds' are untested."}, "notes": ["The surface stress is rough: in our test on one face of a metal, it went from 0.8 to 1.9 N/m with the mesh and the thickness.", "Layers, chains or molecules can stay where the learned potential left them, with forces under the limit, so the outer atoms' moves are unsure.", "The cut breaks no bond between nearest neighbours.", "The slab is bare and stoichiometric. A learned potential (PET-OMat) chose its cut and starting positions, from which r²SCAN+rVV10 relaxed it. A reconstruction may have been missed, and no other thickness was tried."], "structure": {"cell": {"a": 3.679, "c": 26.827}, "sites": [["Zr", "6c", 0, 0, 0.3917], ["P", "3a", 0, 0, 0], ["S", "6c", 0, 0, 0.2212]], "relaxed_in": "r²SCAN+rVV10", "starting_structure": "a calculated one, made by putting other elements into a structure from the Materials Project or the Crystallography Open Database and relaxing it with the learned potential PET-OMat", "slab": {"atoms": 10, "thickness_A": 17.9, "surface_cell": {"a": 3.68, "b": 3.68, "gamma": 120.0}}}, "values": {"surface_energy_J_per_m2": 0.17, "cleavage_energy_meV_per_A2": 21.6, "work_function_eV": 5.59, "tensile_surface_stress_averaged_over_directions_N_per_m": 0.0, "outer_atoms_move_out_from_slab_middle_A": {"S": 0.0}}, "ground_state": {"method": "r²SCAN+rVV10", "program": "dft", "energy_above_hull_meV_per_atom": 36, "magnetic_order": "none"}, "run_times": {"this_property": ["The learned potential PET-OMat, first guess at the structure, which DFT may not use (5 atoms): 9 s on 4 vCPUs (AMD EPYC).", "The learned potential PET-OMat, screening and relaxations of candidate slabs (at most 112 atoms, 14 faces): 1.8 min on 16 vCPUs (AMD EPYC).", "r²SCAN+rVV10 relaxation in a fixed cell (10 atoms, 100 k-points, cell with vacuum, 2 steps): 5 s on 16 vCPUs (AMD EPYC).", "r²SCAN+rVV10 single point, 2 runs: 16 s (10 atoms, 225 k-points, cell with vacuum) and 37 s (5 atoms, 1,800 k-points) on 4 vCPUs (Intel Xeon).", "Together these used 34 vCPU-minutes."]}}